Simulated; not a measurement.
{"formula": "YS", "space_group": "Fm-3m", "property": "relaxed structure and ground state", "method": {"name": "MS2", "program": "VASP 6.6.1", "in_general": "The crystal is relaxed with density functional theory in VASP, a plane-wave PAW code, using MS2, a meta-GGA functional, with spin. DFT starts from a learned potential's guess (PET-MAD or PET-OMat) where that lies near the starting structure, and from the starting structure too where the guess goes far. A few collinear magnetic orders are tried wherever a moment survives, and the relaxation keeps the starting symmetry unless such an order lowers it. All this is at 0 K, for perfectly ordered crystals, without zero-point energy, spin–orbit coupling, a Hubbard U or long-range dispersion forces. VASP gives the energies, forces and stresses, and our own optimiser moves the atoms and the cell, with the stress corrected for the finite cutoff. In our tests, runs on one structure settled in states up to 0.17 eV per atom apart, and volumes were up to 8% too small."}, "values": {"volume_Å3_per_atom": 20.93, "density_g_per_cm3": 4.8, "formation_energy_eV_per_atom": -2.16, "band_gap_eV": 0.0, "magnetic_order": "none"}, "structure": {"cell": {"a": 5.512}, "sites": [["Y", "4a", 0, 0, 0], ["S", "4b", 0.5, 0.5, 0.5]], "relaxed_in": "MS2", "starting_structure": "a measured one from the Crystallography Open Database", "before_relaxation": {"space_group": "Fm-3m", "cell": {"a": 5.487}, "sites": [["Y", "4a", 0, 0, 0], ["S", "4b", 0.5, 0.5, 0.5]]}}, "measured": ["Measured at an unlisted temperature: a = 5.487 Å (High Temperature Science 2, 398, 1970; COD 1539528). The relaxed volume is 1.4% larger."], "notes_on_the_results": {"notes": ["Relaxed YS: space group Fm-3m, 2 atoms in the primitive cell, 20.93 Å³ per atom, 4.80 g/cm³", "Neighbours: Y has 6 S at 2.76 Å [YS₆ octahedron]. S has 6 Y at 2.76 Å. The shortest Y–Y distance is 3.90 Å.", "Formation energy: −2.160 eV per atom, from hcp Y (space group P6_3/mmc, ferromagnetic in MS2, unlike the real metal) and orthorhombic S₈ (space group Fddd).", "Magnetism: no moments. No lower state came from starting with parallel spins. The first, coarse run had moments, which died in the relaxation.", "Band gap (MS2): none, so it is a metal. The density of states at the Fermi level, averaged over about 0.1 eV, is 0.45 per eV per atom."]}, "run_times": {"this_calculation": ["VASP, MS2 single point, 3 runs (2 atoms, light settings): from 28 s (1,024 k-points) to 42 s (1,024 k-points, spin-polarised) on 4 vCPUs (AMD EPYC), summing to 1.9 min.", "The learned potential PET-OMat, finite-difference Hessian to precondition DFT's relaxation, 3 runs (2 atoms): 7 to 10 s each on 4 vCPUs (AMD EPYC), summing to 26 s.", "VASP, MS2 relaxation, 3 runs (2 atoms, 3 steps): from 1.8 min (14×14×14 k-mesh) to 3.6 min (10×10×10 k-mesh, spin-polarised) on 4 vCPUs (AMD EPYC), summing to 8.8 min.", "VASP, MS2 single point with band energies (2 atoms, 1,024 k-points, bands at 108 k-points): 56 s on 4 vCPUs (Intel Xeon).", "Together these used 48 vCPU-minutes."]}}